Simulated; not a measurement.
{"formula": "Mg8B5N10I", "space_group": "Imma", "property": "point defect", "of": {"defect": "I vacancy"}, "method": {"name": "DD-RSH-CAM supercell at one k-point, with the atoms held where r²SCAN left them after a search in PBEsol, and corrected for its size", "program": "VASP 6.6.1, with our DFT code for the band gap and the permittivities, and pydefect 0.10.1 for the correction", "known_error": "Seven anion vacancies' levels were 0.2 eV from measured ones on average."}, "notes": ["Charges from +1 to −1 were calculated, in a supercell of 96 atoms whose images lie 9.9 Å apart. There, at one mean-value k-point, away from Γ, VASP relaxed seven defect structures with PBEsol, and then, with r²SCAN, the best at each charge that the defect held. A relaxation stops, often at its first step in the second functional, once it is predicted to gain under 4 meV more in the first or 8 meV in the second, and that gain is counted. One that runs out of steps may have up to 50 meV left. The size correction (after Kumagai and Oba) uses a static permittivity of 5.2 to 7.2 by axis.", "VASP then ran DD-RSH-CAM on three of the defect's structures and on the perfect cell, with the atoms held. Those are the states that were stable in r²SCAN or might become so, and the hybrid hasn't tested any other charge. The valence-band top is the perfect cell's highest level, moved by r²SCAN's step from its k-point to the true top, and the gap of 5.4 eV is DD-RSH-CAM's by our DFT code. These values leave out spin–orbit coupling, which hardly changes the ground state's gap. DD-RSH-CAM's share of exact exchange falls from 100% at short range to 31% at long range, which is the inverse of the crystal's electronic permittivity, and is half way between at 0.4 Å.", "The remaining notes are on the crystal's structure and ground state.", "The gap in r²SCAN is typically 20 to 30% too narrow, by our tests."], "values": {"host_band_gap_eV": 5.37, "stable_charges": [1, 0, -1], "transition_levels": [{"charges": "+1/0", "above_valence_band_eV": 4.07, "below_conduction_band_eV": 1.3}, {"charges": "0/-1", "above_valence_band_eV": 4.91, "below_conduction_band_eV": 0.45}]}, "structure": {"cell": {"a": 9.347, "b": 13.526, "c": 11.18}, "sites": [["Mg", "8f", 0.2487, 0, 0], ["Mg", "8g", 0.25, 0.0657, 0.25], ["Mg", "8g", 0.25, 0.6452, 0.25], ["Mg", "8i", 0.2039, 0.25, 0.0252], ["B", "4e", 0, 0.25, 0.8463], ["B", "8h", 0, 0.0443, 0.6481], ["B", "8h", 0, 0.1138, 0.0994], ["N", "8i", 0.1425, 0.25, 0.8492], ["N", "16j", 0.1424, 0.0432, 0.65], ["N", "16j", 0.1431, 0.1152, 0.0972], ["I", "4e", 0, 0.25, 0.4031]], "relaxed_in": "r²SCAN", "starting_structure": "a measured one from the Crystallography Open Database"}, "ground_state": {"method": "r²SCAN", "program": "our DFT code", "energy_above_hull_meV_per_atom": 13, "magnetic_order": "none"}, "notes_on_the_results": {"notes": ["As the Fermi level rises through the gap, the defect's charge goes from +1 to 0, then −1. (+1/0) lies 4.07 eV above the valence-band top and 1.30 eV below the conduction-band bottom. (0/−1) lies 4.91 eV above the valence-band top and 0.45 eV below the conduction-band bottom.", "Counting from the valence-band top, the study from r²SCAN's energies, in HSE06's gap of 3.9 eV, has (+1/0) at 2.97 eV; (0/−1) at 3.86 eV. That puts (+1/0) 0.96 eV and (0/−1) 0.07 eV below HSE06's conduction-band bottom.", "At a charge of +1, its 2 nearest Mg (at first 2.88 Å away) move about 0.25 Å outwards. At a charge of 0, with one unpaired electron and 53% of the atoms' spin on two Mg and four N, its 2 nearest Mg (at first 2.88 Å away) move about 0.05 Å inwards. At a charge of −1, its 2 nearest Mg (at first 2.88 Å away) move about 0.2 Å inwards."]}, "run_times": {"this_property": ["Our DFT code, r²SCAN DFPT permittivity and Born charges with their ground state (48 atoms, 16 k-points, further k-points of its own for the field's response): 1.8 min on 16 vCPUs (Intel Xeon).", "Our DFT code, RPA@r²SCAN dielectric matrix at one q-point with its ground state (48 atoms, 1 k-point, 2,948 empty bands, 100 eV screening cutoff): 2.1 min on 16 vCPUs (AMD EPYC).", "Our DFT code, DD-RSH-CAM single point (48 atoms, 2×2×2 k-mesh): 5.3 min on 16 vCPUs (Intel Xeon).", "Our DFT code, HSE06 single point (48 atoms, 2×2×2 k-mesh): 2.1 min on 16 vCPUs (Intel Xeon).", "Our DFT code, r²SCAN single point with band energies (48 atoms, 3×3×3 k-mesh, bands at 4 k-points): 8 s on 16 vCPUs (AMD EPYC).", "Our DFT code, r²SCAN DFPT Γ-point phonons, permittivity and Born charges with their ground state (48 atoms, 16 k-points, further k-points of its own for the field's response): 1.8 min on 16 vCPUs (AMD EPYC).", "pydefect, finite-size charge corrections, 8 runs: 2 to 5 s each on 4 vCPUs (AMD EPYC), summing to 21 s.", "Its runs, timed or not, include those on the perfect crystal, and the semilocal search for the defect's structures."]}}